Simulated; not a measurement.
{"formula": "K3NaPd2F9", "space_group": "P-3m1", "property": "relaxed structure and formation energy", "method": {"name": "r²SCAN", "program": "dft", "known_error": "On oxides and halides in our tests, it missed measured formation enthalpies by 0.07 eV per atom and volumes by 1% on average. Its competing phases and elements may have used any of our builds. Put on one zero, their energies agreed within 0.13 meV per atom in nine of ten, but about one magnetic run in fifty ended in another state."}, "notes": ["A learned potential took the relaxation's first steps, and DFT finished it. No distortion of lower symmetry was looked for, except any that an order of spins or orbitals brings, so the crystal may be unstable against one.", "The hull is built from a list of measured and predicted phases of these elements, in the same method. Most of those were relaxed by a learned potential and then loosely by DFT, which in a few left the potential's cell as it was.", "In our tests the cohesive energies of 22 transition metals missed by 0.4 eV per atom on average, and a compound carries its elements' errors in proportion.", "A label such as K1 counts that element's sites, in the structure's order.", "The formation energy is relative to bcc K, bcc Na, fcc Pd (ferromagnetic in r²SCAN, unlike the real metal; the moments lower that metal by about 10 meV per Pd atom) and F₂ molecules.", "Our list of phases has no other structure of this formula, so none was compared.", "Its gap is called direct or indirect in the zone of the magnetic cell, which is twice as large as the crystal's primitive cell and folds its bands.", "r²SCAN can choose the wrong magnetic order, or give one to a crystal that really has none."], "caution": "Some of these results are doubtful; see the notes after them.", "structure": {"cell": {"a": 5.969, "c": 7.308}, "sites": [["K", "1a", 0, 0, 0], ["K", "2d", "1/3", "2/3", 0.3517], ["Na", "1b", 0, 0, 0.5], ["Pd", "2d", "1/3", "2/3", 0.8365], ["F", "3e", 0.5, 0, 0], ["F", "6i", 0.1708, 0.8292, 0.6764]], "relaxed_in": "r²SCAN", "before_relaxation": {"source": "a calculated one from the Alexandria database", "space_group": "P-3m1", "cell": {"a": 6.07, "c": 7.417}, "sites": [["K", "1a", 0, 0, 0], ["K", "2d", "1/3", "2/3", 0.3541], ["Na", "1b", 0, 0, 0.5], ["Pd", "2d", "1/3", "2/3", 0.8398], ["F", "3e", 0.5, 0, 0], ["F", "6i", 0.1712, 0.8288, 0.6786]]}}, "values": {"formation_energy_eV_per_atom": -2.342, "energy_above_hull_meV_per_atom": 18, "cohesive_energy_eV_per_atom": 3.66, "band_gap_eV": 0.73, "gap_is_direct": false, "least_direct_gap_eV": 0.76, "density_g_per_cm3": 3.86, "volume_Å3_per_atom": 15.03, "magnetic_order": "antiferromagnetic", "kind_of_order_is_decided_in_this_method": true, "net_moment_μB_per_formula_unit": 0.0, "dimensions_of_bonding": 3, "is_polar": false, "nearest_neighbours_Å": {"Pd–F": 2.05, "Na–F": 2.19, "K–F": 2.91}, "neighbours": {"K1": "12 F (6 at 2.95 and 6 at 2.98 Å) [KF₁₂ cuboctahedron]", "K2": "12 F (3 at 2.91, 6 at 2.99 and 3 at 3.09 Å) [KF₁₂ cuboctahedron]", "Na": "6 F at 2.19 Å [NaF₆ octahedron]", "Pd": "6 F (3 at 2.05 and 3 at 2.10 Å) [PdF₆ octahedron]", "F1": "2 Pd at 2.10 Å (180° apart) and 4 K (2 at 2.98 and 2 at 3.09 Å)", "F2": "1 Pd at 2.05 Å, 1 Na at 2.19 Å and 4 K (1 at 2.91, 1 at 2.95 and 2 at 2.99 Å)"}, "shortest_distances_of_other_pairs_Å": {"K–Pd": 3.54, "K–Na": 3.61}, "lowest_mixture_of_other_formulas": [{"formula": "K2NaPdF6", "space_group": "I4/mmm", "share_of_atoms": 0.667, "formation_energy_eV_per_atom": -2.479, "structure_is_from": "the Materials Project"}, {"formula": "KPdF3", "space_group": "Pm-3m", "share_of_atoms": 0.333, "formation_energy_eV_per_atom": -2.121, "structure_is_from": "the Materials Project"}], "energy_above_that_mixture_meV_per_atom": 18}, "notes_on_the_results": {"notes": ["Through its 6 F, Na shares corners with 6 Pd. Through its 6 F, Pd shares corners with 3 Na and 3 Pd (Pd–F–Pd 180°). That count leaves out K.", "In its magnetic order, a distortion strains the crystal by up to 1.8% and shifts atoms by up to 0.07 Å, which is averaged out in the structure that is given. Before that averaging, Pd has 6 F at 1.99 to 2.12 Å.", "Without a U, the gap in r²SCAN of a compound with moments on an open d shell can be several times too narrow."]}, "run_times": {"relaxation_and_ground_state": ["The learned potential PET-MAD, first guess at the structure, which DFT may not use (15 atoms): 15 s on 4 vCPUs (AMD EPYC).", "r²SCAN single point, 4 runs (15 atoms): from 16 s (144 k-points, light settings) to 40 s (144 k-points, spin-polarised, light settings) on 4 vCPUs (Intel Xeon), summing to 1.7 min.", "r²SCAN single point, 13 runs (spin-polarised): from 9 s (15 atoms, 288 k-points, light settings) to 1.7 min (60 atoms, 60 k-points, light settings) on 16 vCPUs, summing to 6.1 min.", "r²SCAN relaxation, 2 runs (spin-polarised): 17 s (15 atoms, 240 k-points, 5 steps) and 33 s (30 atoms, 48 k-points, 6 steps) on 16 vCPUs (Intel Xeon).", "r²SCAN single point with band energies, 2 runs (30 atoms, 90 k-points, spin-polarised): 27 s (bands at 31 k-points) and 69 s (bands at 114 k-points) on 16 vCPUs (Intel Xeon).", "Together these used 2.4 vCPU-hours."]}}